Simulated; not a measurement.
{"formula": "Fe3Sn", "space_group": "P6_3/mmc", "property": "Raman spectrum", "method": {"name": "harmonic modes at Γ, from force constants by displacements in r²SCAN", "program": "The DFT code, with our own scripts for the modes and their symmetries", "known_error": "In our tests on 8 metals, half of 23 measured Raman lines were met within 2.1%, but three were 13 to 15% off."}, "notes": ["The lines' areas aren't calculated.", "Scattering by magnons is left out.", "The k-points can move a metal's low modes far: in our tests a denser mesh raised one by half in one metal, and made a large imaginary one real in another.", "The values leave out spin–orbit coupling.", "The remaining notes are on the crystal's structure and ground state.", "r²SCAN puts the magnetic metals Cr, Fe and Co too low in energy beside many of their compounds, so one that has been made can seem unstable, most of all where that element is among its competing phases. r²SCAN puts grey tin, the reference for Sn, about 0.1 eV per atom too far below white tin, the metal (against the real difference in Mehl et al., arXiv:2010.07168). So a metal's formation energy can be about 0.1 eV too high for each Sn atom, as our fit to measured intermetallics also finds, with a wide scatter. That changes its energy above the hull only where elemental Sn is a competing phase.", "r²SCAN can give a metal moments that are too large, or that the real one lacks, and can choose the wrong order."], "caution": "Some of these results are doubtful; see the notes after them.", "values": {"lines_allowed_by_symmetry": 5, "strongest_line_cm-1": null, "strongest_line_percent_of_area": null, "strongest_line_efficiency_1e-9_per_cm_per_sr": null, "total_efficiency_1e-9_per_cm_per_sr": null, "lines": [{"frequency_cm-1": 103, "symmetry": "E2g", "kinetic_energy_and_motion": "Sn 51%, Fe 49%"}, {"frequency_cm-1": 133, "symmetry": "E1g", "kinetic_energy_and_motion": "Fe 100%"}, {"frequency_cm-1": 136, "symmetry": "E2g", "kinetic_energy_and_motion": "Fe 75%, Sn 25%"}, {"frequency_cm-1": 243, "symmetry": "A1g", "kinetic_energy_and_motion": "Fe 100%"}, {"frequency_cm-1": 257, "symmetry": "E2g", "kinetic_energy_and_motion": "Fe 76%, Sn 24%"}], "optical_modes_by_where_symmetry_allows_them": {"Raman": "A1g + E1g + 3E2g", "infrared": "A2u + 2E1u", "neither Raman nor infrared": "A2g + 2B1g + B1u + B2u + E2u"}}, "structure": {"cell": {"a": 5.484, "c": 4.351}, "sites": [["Fe", "6h", 0.8493, 0.6986, 0.25], ["Sn", "2c", "1/3", "2/3", 0.25]], "relaxed_in": "r²SCAN", "starting_structure": "a measured one from the Crystallography Open Database"}, "ground_state": {"method": "r²SCAN", "program": "dft", "energy_above_hull_meV_per_atom": 64, "magnetic_order": "ferromagnetic"}, "notes_on_the_results": {"notes": ["In r²SCAN the crystal has no gap, so any laser would be in resonance.", "A separate calculation of its harmonic spectrum, by frozen waves, found no imaginary mode at its own wavevectors."]}, "run_times": {"this_property": ["r²SCAN finite-difference Γ-point phonons with their ground state (8 atoms, 972 k-points, spin-polarised): 5.1 min on 16 vCPUs (AMD EPYC)."]}}